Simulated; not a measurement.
{"material": "amorphous Co₄₉Ni₃₅B₁₆", "nominal_atomic_percent": {"B": 16.0, "Co": 49.0, "Ni": 35.0}, "how_its_cells_were_made": "The learned potential PET-OMat-S 1.0 cooled 4 melts of about 100 atoms (starting temperature 2800 to 3000 K) at 76 to 82 K/ps, with its pressure corrected to DFT's, to 45% of their starting temperature, and then to 300 K in a few ps. VASP, in r²SCAN at one k-point, with collinear spin from a ferromagnetic start, then relaxed each glass's atoms and volume at 0 K. So fast a quench leaves more disorder than a real glass has, and the composition may really crystallise or unmix.", "cell": "Number 3 of 4. One cell's values scatter about the glass's.", "atoms_in_the_cell": {"B": 16, "Co": 48, "Ni": 34}, "structure": {"method": "A learned potential's quench, relaxed in r²SCAN by VASP.", "cubic_cell_side_angstrom": 9.934, "positions_angstrom": {"B": [[1.76, 0.92, 2.81], [5.16, 5.11, 0.19], [5.55, 2.22, 8.14], [4.01, 4.23, 5.49], [4.65, 9.43, 1.79], [0.32, 3.25, 4.8], [6.59, 7.1, 3.08], [4.71, 8.96, 4.98], [6.98, 2.64, 5.27], [2.57, 0.46, 9.57], [3.05, 6.86, 7.42], [2.73, 4.69, 2.67], [9.67, 1.1, 7.05], [0.13, 6.11, 7.61], [1.93, 3.37, 8.1], [6.66, 5.43, 3.95]], "Co": [[0.06, 3.23, 0.95], [6.79, 8.8, 5.8], [5.55, 7.68, 1.11], [9.13, 9.04, 5.78], [8.2, 3.67, 9.26], [7.46, 2.56, 7.21], [6.53, 3.41, 0.84], [1.91, 6.74, 9.11], [1.56, 5.1, 1.03], [0.29, 9.88, 4.01], [6.81, 1.29, 9.36], [0.36, 4.57, 3.05], [7.9, 6.58, 5.39], [9.33, 9.39, 1.94], [7.87, 7.51, 1.32], [4.57, 8.14, 6.86], [7.71, 0.79, 3.4], [3.66, 0.61, 5.88], [2.13, 4.31, 4.58], [3.29, 0.98, 1.39], [8.29, 1.56, 1.22], [4.0, 7.71, 3.03], [2.72, 8.96, 8.11], [2.51, 8.64, 4.81], [6.36, 6.53, 7.21], [0.46, 4.57, 8.93], [7.89, 0.16, 7.48], [4.33, 3.74, 1.79], [5.85, 0.99, 4.86], [3.68, 6.09, 1.29], [5.91, 9.0, 3.37], [6.22, 4.69, 5.75], [8.83, 5.24, 0.94], [4.43, 5.18, 3.73], [8.27, 5.03, 7.35], [0.85, 1.01, 0.92], [4.81, 9.84, 9.63], [5.57, 0.35, 7.29], [9.15, 1.63, 8.95], [8.14, 3.64, 2.46], [9.78, 2.07, 3.06], [0.99, 8.73, 0.17], [2.74, 2.89, 6.39], [3.73, 0.26, 3.57], [8.36, 4.05, 4.82], [5.54, 1.48, 2.24], [6.78, 9.68, 1.25], [0.17, 5.48, 5.49]], "Ni": [[8.49, 7.53, 7.47], [1.35, 0.18, 6.21], [3.37, 4.66, 9.19], [4.67, 2.38, 9.92], [1.83, 8.88, 2.47], [6.18, 3.38, 3.61], [3.23, 8.39, 0.63], [8.44, 6.02, 3.18], [6.48, 8.42, 8.71], [0.31, 7.46, 4.27], [0.3, 7.06, 1.8], [6.25, 5.47, 1.94], [3.63, 1.49, 8.09], [5.51, 7.0, 4.86], [4.33, 5.32, 7.07], [2.05, 2.88, 2.39], [9.47, 6.95, 9.42], [3.12, 6.46, 5.38], [2.26, 2.76, 0.01], [1.2, 7.49, 6.66], [1.72, 1.79, 4.6], [2.09, 6.43, 3.23], [6.93, 6.04, 9.52], [1.91, 5.13, 7.09], [5.87, 4.14, 8.42], [0.2, 9.2, 8.01], [0.19, 3.15, 6.86], [1.36, 1.4, 8.22], [5.11, 2.71, 6.33], [8.85, 1.66, 5.34], [8.52, 9.27, 9.66], [4.49, 6.88, 8.99], [3.95, 2.66, 4.06], [8.13, 8.36, 3.69]]}}, "density": {"method": "The volume that VASP's r²SCAN gave after the learned potential's quench.", "known_error": "Against 31 measured amorphous metals it was 3% high on average, and its root-mean-square error in a change was 9%.", "g_per_cm3": 8.46}}